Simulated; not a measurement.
{"series": "The residual resistivity of RuAl (CsCl type) with Re on sites of Al", "what_changes": "their number", "about": "These values are gathered from the members' own records, and the series may have further members that aren't given here. A pair of members is compared in the methods that have both. The methods disagree on it if two put it in opposite orders, each by more than any stated margin, and it's otherwise too close to tell if one is within that margin. Signs are counted likewise. A percentage is null where the mean size is within the margin. Agreement between methods doesn't show that they're right.", "quantities": [{"quantity": "the residual resistivity, in µΩ·cm", "methods_and_checks": ["The Kubo–Greenwood formula on plane-wave DFT in VASP, with our own extrapolation from an added scattering rate η to none, in three random supercells of about 200 sites, with their atoms at rest after relaxations by a learned potential and then PBEsol. The cells' scatter leaves a value unsure by several per cent or more, in all the methods alike, so close members' order is unsure. We didn't calculate whether a crystal would hold so much disorder. We compared about 680 of our results with about 3 defects for each 100 sites, in PBEsol, with the dilute limit by another method and program, which they needn't match exactly. In hosts with ample carriers, about 530 defects with no spin gave a median of 0.99 times that limit, with four fifths between 0.78 and 1.22 times, and all between 0.3 and 2.5. Another 70 weak scatterers, whose limit is under 5 µΩ·cm, gave 0.8 to 2.3 times, and 34 that were run with spin 0.2 to 1.9. In semimetals and other hosts with few carriers, 46 gave 0.1 to 3.3 times. That leaves out the cases that we call unresolved and ten whose guests lay in another place, and no larger amount was compared. The functionals share these errors, so their spread is no bound on them. This method narrowly passed its lab check on crystals. r²SCAN (or PBEsol, for three with moments) was off by a factor of 1.32 on average, where our limit for passing is 1.35, against the measured residual resistivities of 21 crystals with 2 to 26% of vacancies or solutes. It gave 0.6 to 1.3 times the measured value, but 3.5 times for one nitride whose perfect crystal is unstable. It put in the right order all ten pairs that differ only in amount, and whose measured values differ by over 20%. None had interstitials or exchanged atoms, and none was of NiAl, TiN, Ru, Mo, Rh or Ir."], "members": [{"member": "2.8 for each 100 of all its sites, which is 6% of its Al sites", "r²SCAN": 16.8, "PBEsol": 16.9, "LDA": 17.0}, {"member": "11.8 for each 100 of all its sites, which is 24% of its Al sites", "r²SCAN": 203.0, "PBEsol": 178.0, "LDA": 177.0}], "agreement": {"margin": 2.0, "all methods": {"on_each_member's_sign": {"agree": 2, "disagree": 0}, "on_each_pair's_order": {"agree": 1, "disagree": 0}}, "PBEsol against r²SCAN": {"on_each_member's_sign": {"agree": 2, "disagree": 0}, "on_each_pair's_order": {"agree": 1, "disagree": 0}, "mean_difference": -12.5, "mean_absolute_difference_as_percent_of_the_mean_size": 11.4, "mean_absolute_difference_in_changes_between_members_as_percent_of_their_mean_size": 13.5}, "LDA against r²SCAN": {"on_each_member's_sign": {"agree": 2, "disagree": 0}, "on_each_pair's_order": {"agree": 1, "disagree": 0}, "mean_difference": -12.9, "mean_absolute_difference_as_percent_of_the_mean_size": 11.9, "mean_absolute_difference_in_changes_between_members_as_percent_of_their_mean_size": 14.1}}}]}